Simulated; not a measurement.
{"formula": "SnO", "space_group": "P4/nmm", "property": "dilute substitutional solute", "of": {"solute": "Zr", "on_the_site_of": "Sn"}, "method": {"name": "r²SCAN+rVV10 supercell, relaxed in a fixed cell and corrected for its strain", "program": "dft", "known_error": "In pure non-magnetic metals, plain r²SCAN missed 22 measured heats of solution by 0.13 eV on average and up to 0.5, 32 changes of volume by 0.6 Å³ and up to 3.8, with transition metals' the worst, and 18 bindings with a vacancy by 0.07 eV and up to 0.2, and all three heats at saturation were 0.3 to 0.7 eV too high; no compound was checked."}, "notes": ["One atom of Zr took the place of one of Sn in a supercell of 64 atoms that repeats every 10.7 Å, and the atoms were relaxed in the fixed cell.", "No site between the atoms was calculated. Each relaxation kept its starting symmetry, so a lower form with less would have been missed. Zero-point motion and the entropy of vibrations are left out.", "The values leave out spin–orbit coupling."], "caution": "Some of these results are doubtful; see the notes after them.", "values": {"replaces": "Sn", "heat_of_solution_from_its_element_eV": -2.14, "chemical_potential_of_the_replaced_atom_for_that_heat_from_its_element_eV": 0.0, "heat_of_solution_at_saturation_eV": 3.41, "change_of_volume_Å3_per_solute_atom": -6.6, "solute_moment_μB": 0.1, "strongest_binding_with_a_neighbouring_vacancy_eV": 1.39, "that_vacancy_is_of": "Sn"}, "structure": {"origin_choice": 2, "cell": {"a": 3.794, "c": 4.767}, "sites": [["Sn", "2c", 0.25, 0.25, 0.2403], ["O", "2a", 0.75, 0.25, 0]], "relaxed_in": "r²SCAN+rVV10", "starting_structure": "a measured one from the Crystallography Open Database"}, "ground_state": {"method": "r²SCAN+rVV10", "program": "dft", "energy_above_hull_meV_per_atom": 39, "magnetic_order": "none"}, "notes_on_the_results": {"notes": ["Its heat of solution on Sn is −2.14 eV, counted from ω-Zr (space group P6/mmm, lower in r²SCAN+rVV10 than its usual form), so dissolving it gives off heat. That is for the growth of the host that favours the solute most, with a chemical potential, counted from the element at 0 K, of 0.00 eV for Sn, in equilibrium with solid SnO₂ from the Materials Project. At saturation the heat on Sn is 3.41 eV, with chemical potentials, counted from the elements at 0 K, of −5.54 eV for Zr and 0.00 eV for Sn, in equilibrium with elemental Sn and solid ZrO₂ from the Materials Project. The higher that is, the less dissolves there. The other elements' sites weren't calculated, and may be cheaper. The host lies 39 meV per atom above its competing phases, which set the chemical potentials. Its own atoms' are on average that much higher, and one element's may be several times that, which would shift the heats.", "Relaxing moves the nearest atoms: 4 O by 0.04 Å inwards on average. By the cell's stress and the host's bulk modulus, each atom of Zr would shrink the crystal by 6.6 Å³, or 39% of a mean atom's volume. The Zr has a moment of 0.15 μB. A real solute's may fluctuate or be screened, which this calculation can't show, and its size and heat depend on it. The cell has a net moment of 0.91 μB, along the solute's.", "Its binding energy with a vacancy of Sn at 3.53 Å is 1.39 eV, so they attract. There the Zr, which is on Sn, moves 0.19 Å towards the empty site. With other neighbours it is 1.24 eV for Sn at 3.79 Å, 0.87 eV for Sn at 3.65 Å and −0.70 eV for O at 2.22 Å. Each is counted from the solute and the vacancy in cells of their own, with every cell corrected for its strain. A lone vacancy takes 1.37 eV on O and 1.63 eV on Sn, in the growth for which the heat of solution is given.", "Only the neutral solute was calculated. The host's bands only touch or overlap slightly, so the real crystal may have a gap, and a charged solute may then cost less.", "The remaining notes are on the crystal's structure and ground state.", "Only estimates put some other structures of this formula higher, so one may still be lower. They rest partly on a stored DFT result in the DFT code's r²SCAN+rVV10, and partly on structures that a learned potential relaxed, and DFT didn't.", "The ground state's bands, in r²SCAN+rVV10, touch or overlap only slightly, and that functional can close a real gap."]}, "run_times": {"this_property": ["Choice of a supercell: 3 s on 16 vCPUs (AMD EPYC).", "r²SCAN+rVV10 single point, 3 runs (4 atoms, 576 k-points): 5 s each on 4 vCPUs, summing to 15 s.", "r²SCAN+rVV10 single point, 14 runs: from 32 s (64 atoms, 16 k-points, spin-polarised) to 1.7 min (63 atoms, 36 k-points, spin-polarised) on 16 vCPUs (AMD EPYC), summing to 14 min.", "r²SCAN+rVV10 relaxation in a fixed cell, 16 runs (16 k-points): from 28 s (64 atoms, 4 steps) to 2.0 min (63 atoms, spin-polarised, 6 steps) on 16 vCPUs (AMD EPYC), summing to 15 min.", "Together these used 7.6 vCPU-hours.", "Its runs, timed or not, include those on the perfect crystal, but not any shared ones behind its elements' energies and its competing phases."]}}